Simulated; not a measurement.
{"formula": "K2LiFeF6", "space_group": "Fm-3m", "property": "relaxed structure and formation energy", "method": {"name": "r²SCAN+U (U = 2.5 eV on Fe)", "program": "dft", "known_error": "On oxides and halides with a U in our tests, it missed measured formation enthalpies by 0.03 eV per atom and volumes by 1% on average. Its competing phases and elements may have used any of our builds. Put on one zero, their energies agreed within 0.13 meV per atom in nine of ten, but about one magnetic run in fifty ended in another state."}, "notes": ["A learned potential took the relaxation's first steps, and DFT finished it. No distortion of lower symmetry was looked for, except any that an order of spins or orbitals brings, so the crystal may be unstable against one.", "The hull is built from a list of measured and predicted phases of these elements, in the same method. Most of those were relaxed by a learned potential and then loosely by DFT, which in a few left the potential's cell as it was.", "The energies of the metals with a U, and of O₂, F₂ and Cl₂, each have a shift that is fitted to measured formation enthalpies.", "In our tests on fluorides of Cr and Co, the method favoured the metal's higher valence by about 0.2 eV per metal atom, which bears on the energy above the hull.", "The formation energy is relative to bcc K, bcc Li, Fe's fitted energy and F₂'s fitted energy.", "Our list of phases has no other structure of this formula, so none was compared.", "The relaxed crystal is itself among the listed phases, one from the Materials Project.", "Its gap is called direct or indirect in the zone of the magnetic cell, which is twice as large as the crystal's primitive cell and folds its bands.", "In our tests on five chlorides and bromides, the gap in r²SCAN with a U was up to 1.5 eV too narrow. We have tested no fluoride, whose gap may be several eV too narrow.", "r²SCAN+U can choose the wrong magnetic order, or give one to a crystal that really has none."], "values": {"formation_energy_eV_per_atom": -3.002, "energy_above_hull_meV_per_atom": 0, "band_gap_eV": 3.78, "gap_is_direct": true, "least_direct_gap_eV": 3.78, "density_g_per_cm3": 3.32, "volume_Å3_per_atom": 12.74, "magnetic_order": "antiferromagnetic", "kind_of_order_is_decided_in_this_method": true, "net_moment_μB_per_formula_unit": 0.0, "dimensions_of_bonding": 3, "is_polar": false, "nearest_neighbours_Å": {"Fe–F": 1.94, "Li–F": 2.05, "K–F": 2.82}, "neighbours": {"K": "12 F at 2.82 Å [KF₁₂ cuboctahedron]", "Li": "6 F at 2.05 Å [LiF₆ octahedron]", "Fe": "6 F at 1.94 Å [FeF₆ octahedron]", "F": "1 Fe at 1.94 Å, 1 Li at 2.05 Å and 4 K at 2.82 Å"}, "shortest_distances_of_other_pairs_Å": {"K–Li": 3.46, "K–Fe": 3.46, "K–K": 3.99, "Li–Fe": 3.99}, "lowest_mixture_of_other_formulas": [{"formula": "K2FeF5", "space_group": "C2/m", "share_of_atoms": 0.8, "formation_energy_eV_per_atom": -2.925, "structure_is_from": "the Materials Project"}, {"formula": "LiF", "space_group": "Fm-3m", "share_of_atoms": 0.2, "formation_energy_eV_per_atom": -3.182, "structure_is_from": "the Materials Project"}], "energy_above_that_mixture_meV_per_atom": -25}, "structure": {"cell": {"a": 7.987}, "sites": [["K", "8c", 0.25, 0.25, 0.25], ["Li", "4a", 0, 0, 0], ["Fe", "4b", 0.5, 0.5, 0.5], ["F", "24e", 0.2568, 0, 0]], "relaxed_in": "r²SCAN+U (U = 2.5 eV on Fe)", "before_relaxation": {"source": "a calculated one from the Materials Project", "space_group": "Fm-3m", "cell": {"a": 8.161}, "sites": [["K", "8c", 0.25, 0.25, 0.25], ["Li", "4a", 0, 0, 0], ["Fe", "4b", 0.5, 0.5, 0.5], ["F", "24e", 0.2584, 0, 0]]}}, "notes_on_the_results": {"notes": ["Through its 6 F, Li shares corners with 6 Fe. Through its 6 F, Fe shares corners with 6 Li. That count leaves out K.", "Occupations of the d shells' natural orbitals, out of 1 for each spin, with U = 2.5 eV on Fe: Fe, majority 1.00 × 3, 0.99 × 2 and minority 0.21 × 2, 0.08 × 3."]}, "run_times": {"relaxation_and_ground_state": ["r²SCAN+U single point, 7 runs (spin-polarised): from 8 s (10 atoms, 4×4×4 k-mesh) to 15 s (10 atoms, 7×7×7 k-mesh) on 4 vCPUs (Intel Xeon), summing to 72 s.", "r²SCAN+U single point (20 atoms, 216 k-points, spin-polarised): 12 s on 16 vCPUs (Intel Xeon).", "r²SCAN+U relaxation (10 atoms, 4×4×4 k-mesh, spin-polarised, 5 steps): 16 s on 4 vCPUs (Intel Xeon).", "r²SCAN+U single point (10 atoms, 4×4×4 k-mesh, light settings): 4 s on 4 vCPUs (Intel Xeon).", "r²SCAN+U single point with band energies, 2 runs (20 atoms, 216 k-points, spin-polarised): 16 s (bands at 15 k-points) and 22 s (bands at 49 k-points) on 16 vCPUs (Intel Xeon).", "Together these used 19 vCPU-minutes."]}}